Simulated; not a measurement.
{"formula": "Ba4SrSn5O15", "space_group": "P4/mmm", "property": "surface energy and band edges", "of": {"face": "(1 0 2)", "terminations": ["O (out of SnO2), with SnO (out of SnO2) at 0.77 Å, Ba (out of BaO) at 1.12 Å, O (out of SnO2) at 1.52 Å, BaO at 1.90 Å, SnO2 at 2.27 Å and BaO at 2.68 Å beneath it as cut", "SnO (out of SnO2), with O (out of BaO) at 0.37 Å, O (out of SnO2) at 0.77 Å, BaO at 1.16 Å, SnO (out of SnO2) at 1.54 Å and SrO at 1.91 Å beneath it as cut"]}, "method": {"name": "r²SCAN on a slab", "program": "dft"}, "notes": ["The cut isn't flat, but goes round some atoms.", "The slab's two sides differ, so its energy and stress are their means, and any pair of numbers is in the order of the terminations.", "The slab is bare and stoichiometric. A learned potential (PET-OMat) chose its cut and starting positions, from which r²SCAN relaxed it, with its middle held.", "The values leave out spin–orbit coupling.", "The remaining notes are on the crystal's structure and ground state.", "The gap of an oxide of Zn, Cd, In or tetravalent Sn in r²SCAN is often half the real one."], "caution": "Some of these results are doubtful; see the notes after them.", "values": {"mean_surface_energy_J_per_m2": null, "ionisation_energy_eV": null, "electron_affinity_eV": null}, "structure": {"cell": {"a": 4.117, "c": 20.585}, "sites": [["Ba", "2g", 0, 0, 0.1979], ["Ba", "2g", 0, 0, 0.3994], ["Sr", "1a", 0, 0, 0], ["Sn", "1d", 0.5, 0.5, 0.5], ["Sn", "2h", 0.5, 0.5, 0.098], ["Sn", "2h", 0.5, 0.5, 0.2989], ["O", "1c", 0.5, 0.5, 0], ["O", "2e", 0, 0.5, 0.5], ["O", "2h", 0.5, 0.5, 0.1985], ["O", "2h", 0.5, 0.5, 0.3995], ["O", "4i", 0, 0.5, 0.0963], ["O", "4i", 0, 0.5, 0.2988]], "relaxed_in": "r²SCAN", "starting_structure": "a calculated one from the Materials Project", "slab": {"atoms": 125, "thickness_A": 19.1, "surface_cell": {"a": 4.12, "b": 22.17, "gamma": 90.0}}}, "ground_state": {"method": "r²SCAN", "program": "dft", "energy_above_hull_meV_per_atom": 7, "magnetic_order": "none"}, "notes_on_the_results": {"notes": ["More than 3.5 Å below the face, neighbouring atoms move 0.5 Å against each other as the slab relaxes, so it may no longer be a piece of this crystal. So its figures are unreliable, and none is given as a value.", "The cut breaks 21.9 Ba–O (2.91 to 2.93 Å), 7.7 Sn–O (2.06 to 2.07 Å) and 4.4 Sr–O (2.86 to 2.91 Å) bonds per nm², for the two new faces together."], "on_the_method": {"known_error": "None applies, since it gives no value."}}, "run_times": {"this_property": ["The learned potential PET-OMat, first guess at the structure, which DFT may not use (25 atoms): 13 s on 4 vCPUs (AMD EPYC).", "The learned potential PET-OMat, screening and relaxations of candidate slabs, 5 runs: from 40 s (at most 128 atoms, 1 face) to 6.3 min (at most 128 atoms, 12 faces) on 16 vCPUs, summing to 12 min.", "r²SCAN single point, 23 runs: from 21 s (50 atoms, 25 k-points, cell with vacuum) to 14 min (125 atoms, 42 k-points, cell with vacuum) on 16 vCPUs (Intel Xeon), summing to 1.7 h.", "r²SCAN single point, 12 runs: from 16 s (25 atoms, 30 k-points) to 5.6 min (25 atoms, 714 k-points) on 4 vCPUs, summing to 15 min.", "r²SCAN relaxation in a fixed cell, 3 runs (cell with vacuum): from 16 s (25 atoms, 16 k-points, 5 steps) to 2.2 min (75 atoms, 4 k-points, 6 steps) on 4 vCPUs (Intel Xeon), summing to 3.1 min.", "r²SCAN relaxation in a fixed cell, 9 runs (cell with vacuum): from 40 s (50 atoms, 36 k-points, 4 steps) to 13 min (125 atoms, 18 k-points, 8 steps) on 16 vCPUs (Intel Xeon), summing to 42 min.", "r²SCAN single point with band energies, 3 runs (cell with vacuum): from 63 s (50 atoms, 49 k-points, bands at 23 k-points) to 6.7 min (125 atoms, 14 k-points, bands at 15 k-points) on 16 vCPUs (Intel Xeon), summing to 8.9 min.", "r²SCAN single point with band energies, 2 runs (25 atoms, bands at 1 k-point): 14 s (25 k-points) and 18 s (36 k-points) on 4 vCPUs (Intel Xeon).", "HSE06 single point with band energies (25 atoms, 36 k-points, bands at 1 k-point): 20 s on 16 vCPUs (AMD EPYC).", "HSE06 single point, 4 runs (cell with vacuum): from 43 s (25 atoms, 16 k-points) to 6.2 min (75 atoms, 5 k-points) on 16 vCPUs (Intel Xeon), summing to 13 min.", "Together these used 49 vCPU-hours.", "These runs were for 8 cuts of its faces together."]}}